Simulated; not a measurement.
{"series": "Knocking atoms off bare TiN(100), then modified (added Cl: 1 in the cell, or 1.4 per nm²), along the normal", "what_changes": "the kicked atoms", "about": "These values are gathered from the members' own records, and the series may have further members that aren't given here. A pair of members is compared in the methods that have both. The methods disagree on it if two put it in opposite orders, each by more than any stated margin, and it's otherwise too close to tell if one is within that margin. Signs are counted likewise. A percentage is null where the mean size is within the margin. Agreement between methods doesn't show that they're right.", "quantities": [{"quantity": "the least kick that takes it off, in eV", "methods_and_checks": ["Molecular dynamics in r²SCAN in VASP, on few k-points, with each threshold found to within 3%. Where surfaces are compared, each has one site, chosen for its few bonds to the host, and beside a foreign atom if any is. It needn't be the easiest site. A group's atoms all get the same velocity, and the threshold for a recoil of just one of them could be quite different. A sample was searched again in other functionals. Three thresholds in r²SCAN were checked against electron-beam damage. A threshold's largest part is the energy to free an atom, which was checked by 24 elements' cohesive energies, without zero-point or spin–orbit terms. In r²SCAN those are a mean of 0.36 eV (6%) off, and the differences between elements 0.51 eV (25%), of which 94% have the right sign. The three thresholds meet the marks that were set beforehand, and those differences miss theirs, of 20%. Neither check has a surface of this sort, so it's unchecked."], "members": [{"member": "Cl from atom 64, with 1 bond to Ti", "note": "Its own record lists doubts.", "r²SCAN": 4.34}, {"member": "TiCl from atom 48, with 5 bonds to N", "r²SCAN": 8.51}]}, {"quantity": "the frozen removal energy, in eV", "methods_and_checks": ["In VASP, on few k-points. The energy to take the kicked atoms far away with every atom frozen, theirs and the slab's, as single points on the r²SCAN structure. The slab and the free atoms are each neutral, and each the lowest that a few starting spins led to. The other methods start from r²SCAN's electronic states, and only rVV10 has long-range dispersion. Nothing relaxes, so it's more than a desorption energy. It can't be measured."], "members": [{"member": "Cl from atom 64, with 1 bond to Ti", "note": "Its own record lists doubts.", "r²SCAN": 4.53, "r²SCAN+rVV10": 4.63, "PBEsol": 4.52, "RPBE": 4.12}, {"member": "TiCl from atom 48, with 5 bonds to N", "r²SCAN": 8.26, "r²SCAN+rVV10": 8.66, "PBEsol": 9.4, "RPBE": 7.53}], "agreement": {"margin": 0.1, "all methods": {"on_each_member's_sign": {"agree": 2, "disagree": 0}, "on_each_pair's_order": {"agree": 1, "disagree": 0}}, "r²SCAN+rVV10 against r²SCAN": {"on_each_member's_sign": {"agree": 2, "disagree": 0}, "on_each_pair's_order": {"agree": 1, "disagree": 0}, "mean_difference": 0.25, "mean_absolute_difference_as_percent_of_the_mean_size": 3.9, "mean_absolute_difference_in_changes_between_members_as_percent_of_their_mean_size": 8.0}, "PBEsol against r²SCAN": {"on_each_member's_sign": {"agree": 2, "disagree": 0}, "on_each_pair's_order": {"agree": 1, "disagree": 0}, "mean_difference": 0.565, "mean_absolute_difference_as_percent_of_the_mean_size": 9.0, "mean_absolute_difference_in_changes_between_members_as_percent_of_their_mean_size": 30.8}, "RPBE against r²SCAN": {"on_each_member's_sign": {"agree": 2, "disagree": 0}, "on_each_pair's_order": {"agree": 1, "disagree": 0}, "mean_difference": -0.57, "mean_absolute_difference_as_percent_of_the_mean_size": 8.9, "mean_absolute_difference_in_changes_between_members_as_percent_of_their_mean_size": 8.6}}}]}